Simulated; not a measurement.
{"reaction": "[TiO(OH)₄]²⁻ + C₆H₈O₇ ⇌ [Ti(C₆H₅O₇)(OH)₃]²⁻ + 2 H₂O", "what": "Exchange of hydroxide, oxide or water for C₆H₈O₇, to give Ti(IV) with 1 × citrate, at a net charge of −2", "ligand": {"name": "citrate", "as_a_neutral_molecule": "C₆H₈O₇", "SMILES_without_its_movable_protons,_and_with_its_donors_numbered": "[O-:1]C(CC([O-:4])=[O:5])(CC([O-:6])=[O:7])C([O-:2])=[O:3]"}, "about": "An equilibrium in water at 25 °C and infinite dilution, of the sort that decides what wet etches, cleans and polishes dissolve and keep in solution. A complex here has one central atom, and is given in its lowest form found, with whatever number of bound waters that has. Ions and ligands are crossed to fill series, so many of these species would really precipitate, polymerise or react further, or form too slowly to be seen, and none of that is considered.", "series": ["Exchange of hydroxide, oxide or water for C₆H₈O₇, to give M(IV) with 1 × citrate, at a net charge of −2", "Exchange of hydroxide, oxide or water for L, with a charge of 0, to give Ti(IV) with 1 × L, at a net charge of −2", "Exchange of hydroxide, oxide or water for C₆H₈O₇, to give Ti(IV) with n × citrate, at a net charge of −2", "Exchange of hydroxide, oxide or water for C₆H₈O₇, to give Ti(IV) with 1 × citrate, at a net charge of q"], "method": {"solvent": "There are two models of the water, both inside a continuum. The fuller one gives each solute 12 explicit outer waters, beyond any that are bound to its centre. The other has no outer waters. The continuum has no hydrogen bonds, and hydrates small or highly charged ions too weakly, so without outer waters a reaction that neutralises charge is often too favourable by many powers of ten.", "structures": "The learned potential OrbMol-v2, with a cheap continuum and corrections from DFT, searched the number of bound waters, the donors, the protons' places, the shape and the conformation. The lowest forms were then relaxed in B3LYP-D4 by PySCF, in C-PCM water with SMD's radii, with def2-SVP on H to F, def2-TZVP on heavier atoms (less the main groups' f functions), and diffuse functions on N, chalcogens and halogens. They were ranked by their free energy in ωB97M-V, the main method, less 8 kJ/mol for each bound water, which is our estimate of its gain from outer waters. The lowest was given outer waters, as were any close second and any likely form with one or two more bound waters, which may last only among outer ones. The lowest of those was then taken, by that method and the potential's vibrations, or by DFT's own where those were in doubt. It's used in every method. The model with no outer waters uses the form from which that cluster was begun, which needn't be its own lowest. Except under its clusters, a species is described below as it is with no outer waters.", "outer_waters": "The learned potential searched about 250 arrangements of the outer waters on that form, and B3LYP-D4 relaxed the whole of the likeliest cluster in which the solute keeps its protons and ligands. Its vibrations are from one-sided differences of DFT's forces, less the potential's estimate of their anharmonic error. A solute X has the chemical potential of X(H₂O)₁₂, less that of (H₂O)₁₂ at a twelfth of the liquid's concentration. One minimum so stands for the liquid's many arrangements. Bound waters may come off as it relaxes, which leaves more than 12 outer ones, and those further ones are subtracted at water's own chemical potential. The solute's conformation isn't searched again among the waters, so it may keep an inner hydrogen bond that they would really open. A free ligand, or an ion with only water's ligands, usually has the mean of two or three independent searches. Any CCSD(T) value with outer waters is ωB97M-V's, plus what CCSD(T) changes in the reaction without them, in which each proton is for this counted as H₃O⁺ less H₂O. There is none if a species has another form among the waters.", "free_energies": "All methods share the terms for nuclear motion: a rigid rotor with B3LYP-D4's unscaled harmonic vibrations, from differences of its forces, with Grimme's free-rotor entropy for modes under about 100 cm⁻¹. Small imaginary wavenumbers, which waters' nearly free turns often give, count as real. The terms include the spin's multiplicity and the symmetry number, which for a complex and its clusters is that of its donors on the nearest ideal polyhedron, halved if it's chiral and its ligand isn't. A linear complex has the whole molecule's, if that is larger. Other forms, conformers and orbital degeneracy aren't counted. Solutes are at 1 mol/L, and water is the pure liquid.", "stand_ins": "So it searched again, with a closed-shell element standing in for the centre, for the forms and outer waters of [TiO(OH)₄]²⁻, and for the forms and outer waters of [Ti(C₆H₅O₇)(OH)₃]²⁻. DFT relaxed both results with the real element, and the second was taken if it was clearly lower or a new form.", "open_forms": "Where one of the free ligand's lowest forms was closed by a hydrogen bond from an acidic OH, its open conformers were searched too, and the lowest was also given outer waters, unless it lay far higher.", "energies": "Final energies are single points by PySCF, in the def2-TZVPD basis with density fitting, in SMD's continuum of water at 25 °C, with SMD18's radii for Br and I and at least 2 Å for each metal. Elements past Kr have def2's scalar-relativistic core potentials, and there is no other relativity, no spin–orbit coupling and no counterpoise correction. The second continuum is C-PCM, with 1.2 times the van der Waals radii (1.32 Å for H, and at least 2.4 Å for metals) and no surface tensions. The values in a vacuum are on the same structures. There most ions with two or more negative charges don't bind their last electrons, which only the basis holds in.", "water": "With outer waters, a water molecule's chemical potential is the step from (H₂O)₁₂ to (H₂O)₁₃, by the means of about 16 searches of each. Without them, it's that of one molecule in the continuum, at 55.34 mol/L.", "properties": "Charges, spins and Wiberg's bond orders are of ωB97M-V's orbitals in SMD, in intrinsic atomic orbitals that are built on the free atoms' Hartree–Fock orbitals. The frontier levels are that calculation's too, where the lowest empty one is often a diffuse state, and the dipole is about the centre of mass.", "tests": "Of 464 species that were searched again with twice the starts, 13 came out over 14 kJ/mol lower with outer waters, which is 2.5 powers of ten in a constant, and 13 as much higher. The largest fall was 25 kJ/mol. Of 925 searches of outer waters on ions that had several, 1 ended over 25 kJ/mol above their middle one, or the lower of two. Such a stray is left out, but wouldn't be noticed in a complex with a ligand, which nearly always has only one. In 189 reactions with no outer waters, ωB97M-V/def2-QZVPPD was 2.9 kJ/mol from the main method on average (4.2% of their free energies' mean size). In 189 reactions with no outer waters, ωB97M-V by Psi4 was 0.9 kJ/mol from the main method on average (1.3% of their free energies' mean size).", "runs": "The runs below include those on rival forms, whose warnings needn't apply to the forms that are used."}, "results": [{"model": "with 12 outer waters", "equation": "[TiO(OH)₄]²⁻ + C₆H₈O₇ ⇌ [Ti(C₆H₅O₇)(OH)₃]²⁻ + 2 H₂O", "known_error": "We found too few measured constants of this sort to check it. As a rough guide, this is the check of our binding constants. Against 553 binding constants that were measured, or follow from measured constants, ωB97M-V's values with 12 outer waters were 2.5 powers of ten off on average (50% of their mean size), with a mean error of +1.8.", "scatter": "Independent searches of one solute's outer waters scatter by about 6 kJ/mol, which here is a standard deviation of about 1.4 in the value.", "log₁₀ K of exchange": {"ωB97M-V": 19.7, "PBE0-D3(BJ)": 19.8, "r²SCAN-D4": 18.2}, "agreement": "The 3 methods agree in sign, and span 1.6, or 8% of ωB97M-V's value. They share the structures and the model of the water, whose errors aren't in that spread."}, {"model": "with no outer waters", "equation": "[TiO(OH)₄]²⁻ + C₆H₈O₇ ⇌ [Ti(C₆H₅O₇)(OH)₃]²⁻ + 2 H₂O", "known_error": "We found too few measured constants of this sort to check it. As a rough guide, this is the check of our binding constants. Against 553 binding constants that were measured, or follow from measured constants, ωB97M-V's values with no outer waters were 9.3 powers of ten off on average (185% of their mean size), with a mean error of +9.3.", "log₁₀ K of exchange": {"ωB97M-V": 29.7, "PBE0-D3(BJ)": 31.6, "r²SCAN-D4": 31.9, "LC-ωPBE-D3(BJ)": 31.2}, "agreement": "The 4 methods agree in sign, and span 2.2, or 7% of ωB97M-V's value. They share the structures and the model of the water, whose errors aren't in that spread.", "in_another_continuum": {"ωB97M-V in C-PCM": 35.3}}], "free_energy's_parts_kJ_per_mol": {"ωB97M-V energy in a vacuum": -400.0, "ωB97M-V SMD solvation": 239.8, "B3LYP-D4 nuclear motion, with spin and symmetry": -9.3, "total with no outer waters": -169.6, "ωB97M-V change to the model with outer waters": 57.2, "total with 12 outer waters": -112.3}, "species": [{"species": "[TiO(OH)₄]²⁻", "spin": "singlet", "coordination_number": 5, "shape": "distorted square pyramidal", "bonds_to_the_centre": [{"donor": "O", "B3LYP-D4_lengths_Å": [1.699], "ωB97M-V_bond_orders": [1.61]}, {"donor": "OH", "B3LYP-D4_lengths_Å": [1.986, 1.986, 1.986, 1.987], "ωB97M-V_bond_orders": [0.59, 0.59, 0.59, 0.59]}], "ωB97M-V_charges_e": {"Ti": 1.4, "OH, on average": -0.62, "O": -0.92}, "most_positive_proton": {"on": "O", "ωB97M-V_charge_e": 0.368, "B3LYP-D4_bond_length_Å": 0.968}, "ωB97M-V_levels_eV": {"highest filled": -9.568, "lowest empty": 0.931}, "ωB97M-V_dipole_D": 0.62, "ωB97M-V_SMD_solvation_energy_kJ_per_mol": -952.8, "B3LYP-D4_zero_point_energy_kJ_per_mol": 137.0, "symmetry_number": 4, "searched": {"relaxations by the learned potential": 528, "constitutions ranked by DFT": 25, "forms that DFT began to relax": 16}, "other_forms": [{"form": "[Ti(OH)₆]²⁻", "spin": "singlet", "shape": "octahedral", "donors": {"OH": 6}, "free_energy_above_it_with_no_outer_waters_kJ_per_mol": {"ωB97M-V": 21.9, "PBE0-D3(BJ)": 25.0, "r²SCAN-D4": 15.3, "LC-ωPBE-D3(BJ)": 30.5}}, {"form": "[TiO₂(OH)₂]²⁻", "spin": "singlet", "shape": "tetrahedral", "donors": {"OH": 2, "O": 2}, "free_energy_above_it_with_no_outer_waters_kJ_per_mol": {"ωB97M-V": 20.9, "PBE0-D3(BJ)": 13.7, "r²SCAN-D4": 19.2, "LC-ωPBE-D3(BJ)": 15.7}}], "forms_compared_with_outer_waters": {"about": "Each is from its own search, and as DFT left it. Their free energies are by ωB97M-V and the learned potential's vibrations, and are unsure by about 10 kJ/mol. ", "forms": [{"form": "[TiO(OH)₄]²⁻", "spin": "singlet", "shape": "square pyramidal", "donors": {"OH": 4, "O": 1}, "free_energy_kJ_per_mol": 0}, {"form": "[Ti(OH)₆]²⁻", "spin": "singlet", "shape": "octahedral", "donors": {"OH": 6}, "free_energy_kJ_per_mol": 19}]}, "its_clusters_with_outer_waters": [{"hydrogen_bonds_given_to_the_outer_waters": 1, "hydrogen_bonds_taken_from_them": 8, "ωB97M-V_charge_on_them_e": -0.67, "B3LYP-D4_bonds_to_the_centre_Å": {"O": [1.688], "OH": [1.976, 1.983, 1.992, 2.008]}, "ωB97M-V_chemical_potential_less_that_with_no_outer_waters_kJ_per_mol": -42.1}, {"hydrogen_bonds_given_to_the_outer_waters": 4, "hydrogen_bonds_taken_from_them": 10, "ωB97M-V_charge_on_them_e": -0.76, "B3LYP-D4_bonds_to_the_centre_Å": {"O": [1.701], "OH": [1.979, 1.98, 1.982, 1.982]}, "ωB97M-V_chemical_potential_less_that_with_no_outer_waters_kJ_per_mol": -54.4}]}, {"species": "C₆H₈O₇", "spin": "singlet", "the_ligands'_movable_protons_are_on": {"alcohol O": 1, "carboxyl O (like atom 4)": 2, "carboxyl O (like atom 2)": 1}, "most_positive_proton": {"on": "O", "ωB97M-V_charge_e": 0.437, "B3LYP-D4_bond_length_Å": 0.977}, "ωB97M-V_most_negative_donor's_charge_e": -0.63, "ωB97M-V_levels_eV": {"highest filled": -10.718, "lowest empty": 0.805}, "ωB97M-V_dipole_D": 6.27, "ωB97M-V_SMD_solvation_energy_kJ_per_mol": -93.7, "B3LYP-D4_zero_point_energy_kJ_per_mol": 398.0, "symmetry_number": 1, "searched": {"relaxations by the learned potential": 528, "constitutions ranked by DFT": 5, "forms that DFT began to relax": 12}, "other_forms": [{"form": "C₆H₈O₇", "spin": "singlet", "the_ligands'_movable_protons_are_on": {"alcohol O": 1, "carboxyl O (like atom 4)": 2, "carboxyl O (like atom 2)": 1}, "conformation": "closed by a hydrogen bond from an acidic OH to another of its oxygens", "free_energy_above_it_with_no_outer_waters_kJ_per_mol": {"ωB97M-V": 4.2, "PBE0-D3(BJ)": 1.1, "r²SCAN-D4": 2.1, "LC-ωPBE-D3(BJ)": 2.2}}], "forms_compared_with_outer_waters": {"about": "Each is from its own search, and as DFT left it. Their free energies are by ωB97M-V and the learned potential's vibrations, and are unsure by about 10 kJ/mol. ", "forms": [{"form": "C₆H₈O₇", "spin": "singlet", "the_ligands'_movable_protons_are_on": {"alcohol O": 1, "carboxyl O (like atom 4)": 2, "carboxyl O (like atom 2)": 1}, "free_energy_kJ_per_mol": 0}, {"form": "C₆H₈O₇", "spin": "singlet", "the_ligands'_movable_protons_are_on": {"alcohol O": 1, "carboxyl O (like atom 4)": 2, "carboxyl O (like atom 2)": 1}, "conformation": "closed by a hydrogen bond from an acidic OH to another of its oxygens", "free_energy_kJ_per_mol": 3}]}, "its_clusters_with_outer_waters": [{"hydrogen_bonds_given_to_the_outer_waters": 3, "hydrogen_bonds_taken_from_them": 6, "ωB97M-V_charge_on_them_e": 0.13, "ωB97M-V_chemical_potential_less_that_with_no_outer_waters_kJ_per_mol": -11.0}, {"hydrogen_bonds_given_to_the_outer_waters": 3, "hydrogen_bonds_taken_from_them": 5, "ωB97M-V_charge_on_them_e": 0.15, "ωB97M-V_chemical_potential_less_that_with_no_outer_waters_kJ_per_mol": -15.3}, {"hydrogen_bonds_given_to_the_outer_waters": 3, "hydrogen_bonds_taken_from_them": 6, "ωB97M-V_charge_on_them_e": 0.14, "ωB97M-V_chemical_potential_less_that_with_no_outer_waters_kJ_per_mol": -0.6}]}, {"species": "[Ti(C₆H₅O₇)(OH)₃]²⁻", "spin": "singlet", "coordination_number": 6, "shape": "distorted octahedral", "opposite_each_other": ["OH and alcohol O of C₆H₅O₇", "OH and carboxyl O (like atom 2) of C₆H₅O₇", "OH and carboxyl O (like atom 4) of C₆H₅O₇"], "bonds_to_the_centre": [{"donor": "alcohol O of C₆H₅O₇", "B3LYP-D4_lengths_Å": [1.979], "ωB97M-V_bond_orders": [0.57]}, {"donor": "carboxyl O (like atom 4) of C₆H₅O₇", "B3LYP-D4_lengths_Å": [2.131], "ωB97M-V_bond_orders": [0.35]}, {"donor": "carboxyl O (like atom 2) of C₆H₅O₇", "B3LYP-D4_lengths_Å": [2.136], "ωB97M-V_bond_orders": [0.35]}, {"donor": "OH", "B3LYP-D4_lengths_Å": [1.869, 1.877, 1.879], "ωB97M-V_bond_orders": [0.89, 0.86, 0.85]}], "ωB97M-V_charges_e": {"Ti": 1.45, "C₆H₅O₇": -2.13, "OH, on average": -0.44}, "the_ligands'_movable_protons_are_on": {"carboxyl O (like atom 4)": 1}, "most_positive_proton": {"on": "O", "ωB97M-V_charge_e": 0.394, "B3LYP-D4_bond_length_Å": 0.968}, "ωB97M-V_levels_eV": {"highest filled": -9.484, "lowest empty": 0.827}, "ωB97M-V_dipole_D": 6.92, "ωB97M-V_SMD_solvation_energy_kJ_per_mol": -745.1, "B3LYP-D4_zero_point_energy_kJ_per_mol": 409.6, "symmetry_number": 0.5, "searched": {"relaxations by the learned potential": 616, "constitutions ranked by DFT": 64, "forms that DFT began to relax": 18}, "other_forms": [{"form": "[Ti(C₆H₅O₇)(OH)₃]²⁻", "spin": "singlet", "shape": "octahedral", "donors": {"alcohol OH of C₆H₅O₇": 1, "carboxyl O (like atom 4) of C₆H₅O₇": 1, "carboxyl O (like atom 2) of C₆H₅O₇": 1, "OH": 3}, "the_ligands'_movable_protons_are_on": {"alcohol O, bound to the centre": 1}, "free_energy_above_it_with_no_outer_waters_kJ_per_mol": {"ωB97M-V": 4.3, "PBE0-D3(BJ)": 3.3, "r²SCAN-D4": 3.7, "LC-ωPBE-D3(BJ)": 2.9}}, {"form": "[Ti(C₆H₄O₇)(OH)₂(H₂O)]²⁻", "spin": "singlet", "shape": "octahedral", "donors": {"alcohol O of C₆H₄O₇": 1, "carboxyl O (like atom 4) of C₆H₄O₇": 1, "carboxyl O (like atom 2) of C₆H₄O₇": 1, "H₂O": 1, "OH": 2}, "free_energy_above_it_with_no_outer_waters_kJ_per_mol": {"ωB97M-V": 19.3, "PBE0-D3(BJ)": 22.1, "r²SCAN-D4": 20.0, "LC-ωPBE-D3(BJ)": 22.0}}], "B3LYP-D4_harmonic_wavenumbers_cm⁻¹": "43 54 71 74 102 117 136 147 187 195 206 215 224 238 251 265 280 284 295 309 333 355 416 436 499 513 524 548 556 572 584 615 619 625 659 680 719 742 827 854 907 914 942 958 1012 1074 1095 1168 1197 1271 1297 1319 1339 1378 1393 1406 1420 1547 1596 1645 1740 2688 3052 3055 3116 3154 3799 3811 3813", "B3LYP-D4_atoms_Å": "Ti 0.000 0.000 0.000; O -0.012 0.071 -1.977; C -1.181 -0.404 -2.611; C -1.296 0.205 -4.023; C -1.147 1.712 -4.076; O -0.302 2.239 -3.202; O -1.727 2.416 -4.891; C -1.137 -1.937 -2.716; C -0.885 -2.689 -1.411; O -1.038 -3.927 -1.409; O -0.506 -2.035 -0.377; C -2.385 0.011 -1.720; O -2.055 0.285 -0.512; O -3.541 0.033 -2.165; H -0.478 -0.205 -4.639; H -2.243 -0.079 -4.498; H -2.065 -2.321 -3.165; H -0.317 -2.210 -3.400; O -0.679 -0.189 1.740; O 0.436 1.812 0.142; O 1.751 -0.635 0.246; H 0.012 1.477 -2.590; H -1.635 -0.182 1.891; H 0.788 2.315 -0.606; H 1.894 -1.587 0.133", "forms_compared_with_outer_waters": {"about": "Each is from its own search, and as DFT left it. Their free energies are by ωB97M-V and the learned potential's vibrations, and are unsure by about 10 kJ/mol. ", "forms": [{"form": "[Ti(C₆H₅O₇)(OH)₃]²⁻", "spin": "singlet", "shape": "octahedral", "donors": {"alcohol O of C₆H₅O₇": 1, "carboxyl O (like atom 4) of C₆H₅O₇": 1, "carboxyl O (like atom 2) of C₆H₅O₇": 1, "OH": 3}, "the_ligands'_movable_protons_are_on": {"carboxyl O (like atom 4)": 1}, "free_energy_kJ_per_mol": 0}, {"form": "[Ti(C₆H₅O₇)(OH)₃]²⁻", "spin": "singlet", "shape": "octahedral", "donors": {"alcohol OH of C₆H₅O₇": 1, "carboxyl O (like atom 4) of C₆H₅O₇": 1, "carboxyl O (like atom 2) of C₆H₅O₇": 1, "OH": 3}, "the_ligands'_movable_protons_are_on": {"alcohol O, bound to the centre": 1}, "free_energy_kJ_per_mol": 5}]}, "its_clusters_with_outer_waters": [{"hydrogen_bonds_given_to_the_outer_waters": 3, "hydrogen_bonds_taken_from_them": 10, "ωB97M-V_charge_on_them_e": -0.51, "B3LYP-D4_bonds_to_the_centre_Å": {"alcohol O of C₆H₅O₇": [1.983], "carboxyl O (like atom 4) of C₆H₅O₇": [2.121], "carboxyl O (like atom 2) of C₆H₅O₇": [2.129], "OH": [1.823, 1.882, 1.927]}, "ωB97M-V_chemical_potential_less_that_with_no_outer_waters_kJ_per_mol": -18.1}], "the_first_cluster's_B3LYP-D4_atoms_Å": "Ti 0.000 0.000 0.000; O 0.096 -0.037 -1.980; C -1.037 -0.554 -2.653; C -1.075 0.007 -4.086; C -0.991 1.515 -4.173; O -0.230 2.115 -3.276; O -1.556 2.170 -5.043; C -0.976 -2.092 -2.702; C -0.625 -2.759 -1.382; O -0.532 -4.012 -1.354; O -0.427 -2.049 -0.347; C -2.288 -0.122 -1.838; O -2.018 0.233 -0.637; O -3.428 -0.154 -2.323; H -0.192 -0.381 -4.622; H -1.965 -0.337 -4.624; H -1.932 -2.505 -3.057; H -0.212 -2.398 -3.433; O -0.727 -0.331 1.754; O 0.175 1.869 0.125; O 1.735 -0.415 0.374; H 0.099 1.407 -2.623; H -1.681 -0.176 1.877; H 0.983 2.160 0.589; H 2.223 -1.256 0.182; O -4.640 -0.729 -4.741; H -4.134 -0.552 -3.915; H -4.219 -0.157 -5.423; O 0.319 1.368 3.573; H 0.331 0.966 4.455; H -0.050 0.672 2.963; O -3.471 0.957 -6.631; H -3.015 0.452 -7.322; H -2.749 1.380 -6.110; O -1.514 2.975 2.046; H -0.988 2.654 1.274; H -1.012 2.607 2.799; O -7.214 0.118 -4.348; H -6.274 -0.165 -4.480; H -7.150 0.998 -3.948; O 2.924 -2.758 -0.271; H 3.817 -2.937 0.059; H 2.330 -3.436 0.154; O 1.128 -4.445 0.862; H 0.475 -4.386 0.125; H 0.763 -3.848 1.557; O 0.107 -2.709 2.812; H 0.768 -2.468 3.478; H -0.197 -1.845 2.429; O -1.105 -5.500 -3.581; H -0.896 -4.966 -2.776; H -1.015 -6.421 -3.295; O 2.589 1.757 1.945; H 1.886 1.673 2.626; H 2.490 0.932 1.423; O 2.431 -1.392 -2.746; H 2.637 -1.927 -1.954; H 1.625 -0.892 -2.490; O -3.455 0.962 1.623; H -3.159 0.709 0.723; H -2.868 1.722 1.841"}], "run_times": ["a search by a learned potential (OrbMol-v2, with a cheap continuum), with single points by B3LYP-D4 in C-PCM water in PySCF, 2 runs (3 to 13 atoms): 18 to 83 s each on 8 vCPUs (AMD EPYC).", "relaxation of the likeliest forms by B3LYP-D4 in C-PCM water, in PySCF, 6 runs (13 to 21 atoms): 86 to 549 s each on 8 vCPUs (AMD EPYC).", "a search by a learned potential (OrbMol-v2, with a cheap continuum), with single points and forces by B3LYP-D4 in C-PCM water in PySCF (16 atoms): 226 s on 8 vCPUs (AMD EPYC).", "a search by a learned potential (OrbMol-v2, with a cheap continuum and a closed-shell stand-in for the centre), with single points by B3LYP-D4 in C-PCM water in PySCF (13 atoms): 100 s on 8 vCPUs (Intel Xeon).", "a search by a learned potential (OrbMol-v2, with a cheap continuum and a closed-shell stand-in for the centre), with single points and forces by B3LYP-D4 in C-PCM water in PySCF (16 atoms): 218 s on 8 vCPUs (AMD EPYC).", "relaxation of the likeliest forms by B3LYP-D4 in C-PCM water, in PySCF (3 atoms): 17 s on 4 vCPUs (AMD EPYC).", "vibrations by B3LYP-D4 in C-PCM water, in PySCF, 3 runs (3 to 10 atoms): 5 to 198 s each on 4 vCPUs (AMD EPYC).", "def2-TZVPD single points in PySCF, in four functionals in SMD water, and in ωB97M-V also in C-PCM and a vacuum, 12 runs (3 to 21 atoms): 11 to 1,113 s each on 4 vCPUs (AMD EPYC, Intel Xeon).", "vibrations by B3LYP-D4 in C-PCM water, in PySCF, 6 runs (13 to 25 atoms): 153 to 1,458 s each on 16 vCPUs (AMD EPYC, Intel Xeon).", "a search for forms with more bound waters by a learned potential (OrbMol-v2, with a cheap continuum), with single points by B3LYP-D4 in C-PCM water in PySCF, 2 runs (16 to 28 atoms): 36 to 154 s each on 8 vCPUs (AMD EPYC).", "a search of outer waters by a learned potential (OrbMol-v2, with a cheap continuum), 12 runs (46 to 61 atoms): 713 to 1,594 s each on 32 vCPUs (AMD EPYC, Intel Xeon).", "relaxation with outer waters by B3LYP-D4 in C-PCM water, in PySCF, 14 runs (46 to 57 atoms): 579 to 1,557 s each on 16 vCPUs (AMD EPYC, Intel Xeon).", "a search of outer waters by a learned potential (OrbMol-v2, with a cheap continuum), with a closed-shell stand-in for the centre, 6 runs (46 to 61 atoms): 797 to 1,840 s each on 32 vCPUs (AMD EPYC, Intel Xeon).", "def2-TZVPD single points in PySCF, in three functionals in SMD water, 4 runs (46 to 49 atoms): 683 to 1,039 s each on 16 vCPUs (AMD EPYC).", "vibrations with outer waters by B3LYP-D4 in C-PCM water, in PySCF, 17 runs (46 to 61 atoms): 971 to 3,484 s each on 32 vCPUs (AMD EPYC, Intel Xeon).", "a search by a learned potential (OrbMol-v2, with a cheap continuum), with single points by B3LYP-D4 in C-PCM water in PySCF (21 atoms): 308 s on 16 vCPUs (AMD EPYC).", "a search by a learned potential (OrbMol-v2, with a cheap continuum), with single points and forces by B3LYP-D4 in C-PCM water in PySCF, 2 runs (21 to 34 atoms): 368 to 1,113 s each on 16 vCPUs (AMD EPYC, Intel Xeon).", "def2-TZVPD single points in PySCF, in three functionals in SMD water, 8 runs (57 to 61 atoms): 830 to 1,942 s each on 32 vCPUs (AMD EPYC, Intel Xeon).", "relaxation of the likeliest forms by B3LYP-D4 in C-PCM water, in PySCF, 2 runs (28 atoms): 1,056 to 1,138 s each on 16 vCPUs (AMD EPYC, Intel Xeon).", "a search by a learned potential (OrbMol-v2, with a cheap continuum and a closed-shell stand-in for the centre), with single points and forces by B3LYP-D4 in C-PCM water in PySCF (34 atoms): 1,518 s on 16 vCPUs (Intel Xeon).", "def2-TZVPD single points in PySCF, in four functionals in SMD water, and in ωB97M-V also in C-PCM and a vacuum, 6 runs (25 to 28 atoms): 981 to 1,697 s each on 8 vCPUs (AMD EPYC, Intel Xeon).", "relaxation with outer waters by B3LYP-D4 in C-PCM water, in PySCF, 4 runs (61 atoms): 1,108 to 1,730 s each on 32 vCPUs (AMD EPYC, Intel Xeon)."]}